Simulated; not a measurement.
{"formula": "LaNi3Si2", "space_group": "P6_3/mmc", "property": "Bader charges", "method": {"name": "r²SCAN, with Bader's analysis of the density", "program": "our DFT code", "known_error": "In our tests on over 100 crystals, our DFT code's and VASP's mean charges of an element differed by 0.01 e in the median, and by about 0.3 e at most, in perchlorates, where our DFT code's match a calculation with all the electrons."}, "notes": ["Sites are numbered by element in the order of the structure's list, and are given only where an element's atoms differ by 0.05 e or more.", "A Bader charge is not an oxidation state: in a salt it's usually smaller, and in an alloy it also counts how the atoms share the space.", "Our own script averages the atoms' charges, and gives any maximum of the density on a bond between two like atoms of a non-metal or metalloid to those atoms.", "Electrons between the atoms, as in an electride, count as an atom's unless the density has a maximum there."], "structure": {"cell": {"a": 3.947, "c": 13.699}, "sites": [["La", "2b", 0, 0, 0.25], ["Ni", "2a", 0, 0, 0], ["Ni", "4f", "1/3", "2/3", 0.0755], ["Si", "4f", "1/3", "2/3", 0.5928]], "relaxed_in": "r²SCAN", "starting_structure": "a calculated one from the Alexandria database"}, "values": {"mean_charges_e": {"La": 1.47, "Ni": -0.45, "Si": -0.06}, "charges_of_unlike_sites_e": {"Ni1": -0.03, "Ni2": -0.66}, "mean_basin_volumes_Å3": {"La": 22.0, "Ni": 13.2, "Si": 15.4}}, "ground_state": {"method": "r²SCAN", "program": "our DFT code", "energy_above_hull_meV_per_atom": 29, "magnetic_order": "none"}, "run_times": {"this_property": ["Our DFT code, r²SCAN single point with Bader charges (12 atoms, 676 k-points): 46 s on 4 vCPUs (AMD EPYC)."]}}